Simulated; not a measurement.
{"formula": "La2Ni2Ga", "space_group": "C2/c", "property": "relaxed structure and formation energy", "method": {"name": "r²SCAN", "program": "dft", "known_error": "On alloys and other crystals with few anions or none in our tests, it missed measured formation enthalpies by 0.05 eV per atom and volumes by 1.5% on average. Its competing phases and elements may have used any of our builds. Put on one zero, their energies agreed within 0.13 meV per atom in nine of ten, but about one magnetic run in fifty ended in another state."}, "notes": ["A learned potential took the relaxation's first steps, and DFT finished it. No distortion of lower symmetry was looked for, except any that an order of spins or orbitals brings, so the crystal may be unstable against one.", "The hull is built from a list of measured and predicted phases of these elements, in the same method. Most of those were relaxed by a learned potential and then loosely by DFT, which in a few left the potential's cell as it was.", "In our tests the cohesive energies of 22 transition metals missed by 0.4 eV per atom on average, and a compound carries its elements' errors in proportion.", "The states at the Fermi level are averaged over about 0.1 eV.", "The formation energy is relative to double hcp La, ferromagnetic fcc Ni and α-Ga."], "structure": {"cell": {"a": 9.517, "b": 5.558, "c": 8.008, "beta": 105.09}, "sites": [["La", "8f", 0.1464, 0.1578, 0.1476], ["Ni", "8f", 0.1328, 0.3656, 0.5021], ["Ga", "4e", 0, 0.6442, 0.25]], "relaxed_in": "r²SCAN", "before_relaxation": {"source": "a calculated one from the Alexandria database", "space_group": "C2/c", "cell": {"a": 9.625, "b": 5.573, "c": 8.017, "beta": 104.95}, "sites": [["La", "8f", 0.1468, 0.1552, 0.1467], ["Ni", "8f", 0.1346, 0.3633, 0.5026], ["Ga", "4e", 0, 0.6441, 0.25]]}}, "values": {"formation_energy_eV_per_atom": -0.462, "energy_above_hull_meV_per_atom": 13, "cohesive_energy_eV_per_atom": 4.46, "band_gap_eV": 0.0, "states_at_fermi_level_per_eV_per_atom": 0.68, "unenhanced_sommerfeld_coefficient_mJ_per_K2_per_mol_of_atoms": 1.61, "density_g_per_cm3": 7.55, "volume_Å3_per_atom": 20.45, "magnetic_order": "none", "dimensions_of_bonding": 3, "is_polar": false, "nearest_neighbours_Å": {"Ni–Ni": 2.58, "Ni–Ga": 2.6, "La–Ni": 2.86}, "neighbours": {"La": "6 Ni at 2.86 to 3.13 Å, 4 Ga at 3.24 to 3.37 Å and 5 La at 3.55 to 3.61 Å", "Ni": "2 Ni at 2.58 and 2.93 Å, 2 Ga at 2.60 and 2.62 Å and 6 La at 2.86 to 3.13 Å", "Ga": "4 Ni (2 at 2.60 and 2 at 2.62 Å) and 8 La at 3.24 to 3.37 Å [distorted icosahedron]"}, "lowest_mixture_of_other_formulas": [{"formula": "LaNiGa", "space_group": "P2_1/c", "share_of_atoms": 0.6, "formation_energy_eV_per_atom": -0.615, "structure_is_from": "the Materials Project"}, {"formula": "LaNi", "space_group": "Cmcm", "share_of_atoms": 0.4, "formation_energy_eV_per_atom": -0.264, "structure_is_from": "the Materials Project"}], "energy_above_that_mixture_meV_per_atom": 13}, "notes_on_the_results": {"notes": ["Another structure of this formula, one built by analogy with a form of Pr₂Ni₂Ga, in space group Immm, lies 11 meV per atom above the crystal.", "The relaxed crystal is itself among the listed phases, one from Alexandria.", "No lower state came from starting with parallel or opposed spins."]}, "run_times": {"relaxation_and_ground_state": ["The learned potential PET-OMat, first guess at the structure, which DFT may not use (10 atoms): 9 s on 4 vCPUs (Intel Xeon).", "r²SCAN single point, 2 runs (10 atoms): 19 s (48 k-points, spin-polarised) and 20 s (192 k-points, light settings) on 4 vCPUs (AMD EPYC).", "r²SCAN single point, 9 runs: from 11 s (10 atoms, 192 k-points, spin-polarised, light settings) to 22 s (20 atoms, 96 k-points, spin-polarised, light settings) on 16 vCPUs (AMD EPYC), summing to 2.6 min.", "r²SCAN relaxation (10 atoms, 196 k-points, 5 steps): 17 s on 16 vCPUs (AMD EPYC).", "r²SCAN single point with band energies (10 atoms, 240 k-points, bands at 297 k-points): 24 s on 16 vCPUs (AMD EPYC).", "Together these used 56 vCPU-minutes."]}}